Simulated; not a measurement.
{"formula": "Ca2Zn2Ga", "space_group": "Immm", "property": "Bader charges", "method": {"name": "r²SCAN, with Bader's analysis of the density", "program": "our DFT code", "known_error": "In our tests on over 100 crystals, our DFT code's and VASP's mean charges of an element differed by 0.01 e in the median, and by about 0.3 e at most, in perchlorates, where our DFT code's match a calculation with all the electrons."}, "notes": ["A Bader charge is not an oxidation state: in a salt it's usually smaller, and in an alloy it also counts how the atoms share the space.", "Our own script averages the atoms' charges, and gives any maximum of the density on a bond between two like atoms of a non-metal or metalloid to those atoms.", "Electrons between the atoms, as in an electride, count as an atom's unless the density has a maximum there."], "structure": {"cell": {"a": 4.393, "b": 5.365, "c": 9.448}, "sites": [["Ca", "4i", 0, 0, 0.3043], ["Zn", "4g", 0, 0.2608, 0], ["Ga", "2b", 0, 0.5, 0.5]], "relaxed_in": "r²SCAN", "starting_structure": "a calculated one from the Alexandria database"}, "values": {"mean_charges_e": {"Ca": 1.31, "Zn": -0.79, "Ga": -1.05}, "mean_basin_volumes_Å3": {"Ca": 15.6, "Zn": 25.1, "Ga": 29.8}}, "ground_state": {"method": "r²SCAN", "program": "our DFT code", "energy_above_hull_meV_per_atom": 24, "magnetic_order": "none"}, "run_times": {"this_property": ["Our DFT code, r²SCAN single point with Bader charges (5 atoms, 784 k-points): 26 s on 4 vCPUs (Intel Xeon)."]}}